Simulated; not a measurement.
{"series": "A molecule breaks one of a surface atom's bonds (the etchant: HF; the proton's relay: H₂O; the atom's end groups: (OCH₃); the atom's bonds to the solid: 3; the kind of bond: one to the solid)", "what_changes": "the surface and its site", "about": "These values are gathered from the members' own records, and the series may have further members that aren't given here. A pair of members is compared in the methods that have both. The methods disagree on it if two put it in opposite orders, each by more than any stated margin, and it's otherwise too close to tell if one is within that margin. Signs are counted likewise. A percentage is null where the mean size is within the margin. Agreement between methods doesn't show that they're right.", "quantities": [{"quantity": "the barrier from the lowest earlier minimum on the surface to the saddle, in eV", "methods_and_checks": ["Plane-wave PAW DFT on slabs in VASP 6.6.1, with no zero-point terms. A learned potential proposed the structures, r²SCAN+rVV10 converged them, and any other method is a single point on those. Where 17 saddles from the same search were set against experiments, mostly for small molecules on silicon and metals, r²SCAN+rVV10's energy from the gas was off by 0.38 eV on average (70% of their mean size), and too low in 16. Against seven measured activation energies of eliminations from silanes, halodisilanes and germanes in the gas, r²SCAN+rVV10 with zero-point terms was off by 0.18 eV on average (8%), and missed our mark on the changes between like reactions (0.28 eV off, or about 100% of their mean size). On those molecules ωB97M-V (7%) and CCSD(T) (5%) met our marks. The highest step of one atom's removal didn't predict the measured activation energies of eight whole etches of Si and SiO₂, and missed our mark. Three of those, all by halogens or their atoms, had a stage for which no path to a stable product was found, and the other five were off by 0.8 eV on average (about 80%). These checks, and any counts of repeated searches, are from calculations in our DFT code, another code. The quickest 26 of 28 steps that were searched afresh in both codes had the same sort of outcome, though in one a search found only a part of the path. Their r²SCAN+rVV10 barriers and other energies differed by a mean 0.018 eV (under 2%), and by at most 0.05 eV but for two reaction energies (0.13 and 0.28 eV), whose searches probably found different products. The other 2 weren't compared. RPBE has no dispersion term, so can put a state that dispersion binds, as it does a large adsorbed molecule, far too high. The methods' agreement is therefore also counted without it. A value “on a cluster” is a hybrid's on the slab, corrected to the named method on a cluster that is cut from it, and so isn't independent of that hybrid's."], "members": [{"member": "α-cristobalite SiO₂(101) with 4.9 OCH₃ per nm²; site 1; (*O)₃Si(OCH₃); bond to *O (a back bond)", "r²SCAN+rVV10": 1.3, "CCSD(T) on a cluster": 1.59, "HSE06-D3(BJ)": 1.53, "rev-vdW-DF2": 1.3, "RPBE": 1.75, "ωB97M-V on a cluster": 1.48}, {"member": "α-cristobalite SiO₂(101) with 4.9 single silanols per nm²; site 1; (*O)₃Si(OCH₃); bond to *O (a back bond)", "r²SCAN+rVV10": 1.07, "CCSD(T) on a cluster": 1.29, "HSE06-D3(BJ)": 1.27, "rev-vdW-DF2": 1.18, "RPBE": 1.55, "ωB97M-V on a cluster": 1.2}, {"member": "β-Si₃N₄(0001) with 6.0 NH₂ and 6.0 NH per nm²; site 1; (*N)₂(*NH)Si(OCH₃); bond to *NH (a back bond)", "note": "Its own record lists a doubt. The bond may stay as a dative one, so this is an addition across it.", "r²SCAN+rVV10": 1.25, "CCSD(T) on a cluster": 1.43, "HSE06-D3(BJ)": 1.34, "rev-vdW-DF2": 1.2, "RPBE": 1.39, "ωB97M-V on a cluster": 1.36}], "agreement": {"margin": 0.03, "all methods but CCSD(T) on a cluster and RPBE and ωB97M-V on a cluster": {"on_each_member's_sign": {"agree": 3, "disagree": 0}, "on_each_pair's_order": {"agree": 2, "disagree": 0, "too_close_to_tell": 1}}, "all methods": {"on_each_member's_sign": {"agree": 3, "disagree": 0}, "on_each_pair's_order": {"agree": 2, "disagree": 1}}, "HSE06-D3(BJ) against r²SCAN+rVV10": {"on_each_member's_sign": {"agree": 3, "disagree": 0}, "on_each_pair's_order": {"agree": 3, "disagree": 0}, "mean_difference": 0.173, "mean_absolute_difference_as_percent_of_the_mean_size": 14.4, "mean_absolute_difference_in_changes_between_members_as_percent_of_their_mean_size": 60.9}, "rev-vdW-DF2 against r²SCAN+rVV10": {"on_each_member's_sign": {"agree": 3, "disagree": 0}, "on_each_pair's_order": {"agree": 2, "disagree": 0, "too_close_to_tell": 1}, "mean_difference": 0.02, "mean_absolute_difference_as_percent_of_the_mean_size": 4.4, "mean_absolute_difference_in_changes_between_members_as_percent_of_their_mean_size": 69.6}, "CCSD(T) on a cluster against r²SCAN+rVV10": {"on_each_member's_sign": {"agree": 3, "disagree": 0}, "on_each_pair's_order": {"agree": 3, "disagree": 0}, "mean_difference": 0.23, "mean_absolute_difference_as_percent_of_the_mean_size": 19.1, "mean_absolute_difference_in_changes_between_members_as_percent_of_their_mean_size": 47.8}, "RPBE against r²SCAN+rVV10": {"on_each_member's_sign": {"agree": 3, "disagree": 0}, "on_each_pair's_order": {"agree": 2, "disagree": 1}, "mean_difference": 0.357, "mean_absolute_difference_as_percent_of_the_mean_size": 29.6, "mean_absolute_difference_in_changes_between_members_as_percent_of_their_mean_size": 147.8}, "ωB97M-V on a cluster against r²SCAN+rVV10": {"on_each_member's_sign": {"agree": 3, "disagree": 0}, "on_each_pair's_order": {"agree": 3, "disagree": 0}, "mean_difference": 0.14, "mean_absolute_difference_as_percent_of_the_mean_size": 11.6, "mean_absolute_difference_in_changes_between_members_as_percent_of_their_mean_size": 30.4}}}, {"quantity": "the largest rise on the whole way from the reactants to the products, any desorption included, in eV", "methods_and_checks": ["Plane-wave PAW DFT on slabs in VASP 6.6.1, with no zero-point terms. A learned potential proposed the structures, r²SCAN+rVV10 converged them, and any other method is a single point on those. Where 17 saddles from the same search were set against experiments, mostly for small molecules on silicon and metals, r²SCAN+rVV10's energy from the gas was off by 0.38 eV on average (70% of their mean size), and too low in 16. Against seven measured activation energies of eliminations from silanes, halodisilanes and germanes in the gas, r²SCAN+rVV10 with zero-point terms was off by 0.18 eV on average (8%), and missed our mark on the changes between like reactions (0.28 eV off, or about 100% of their mean size). On those molecules ωB97M-V (7%) and CCSD(T) (5%) met our marks. The highest step of one atom's removal didn't predict the measured activation energies of eight whole etches of Si and SiO₂, and missed our mark. Three of those, all by halogens or their atoms, had a stage for which no path to a stable product was found, and the other five were off by 0.8 eV on average (about 80%). These checks, and any counts of repeated searches, are from calculations in our DFT code, another code. The quickest 26 of 28 steps that were searched afresh in both codes had the same sort of outcome, though in one a search found only a part of the path. Their r²SCAN+rVV10 barriers and other energies differed by a mean 0.018 eV (under 2%), and by at most 0.05 eV but for two reaction energies (0.13 and 0.28 eV), whose searches probably found different products. The other 2 weren't compared. RPBE has no dispersion term, so can put a state that dispersion binds, as it does a large adsorbed molecule, far too high. The methods' agreement is therefore also counted without it. A value “on a cluster” is a hybrid's on the slab, corrected to the named method on a cluster that is cut from it, and so isn't independent of that hybrid's."], "members": [{"member": "α-cristobalite SiO₂(101) with 4.9 OCH₃ per nm²; site 1; (*O)₃Si(OCH₃); bond to *O (a back bond)", "note": "It includes the relay's own desorption. In r²SCAN+rVV10 its surface after the step lies 0.75 eV above the lowest product found, so a better way to the gas may need up to that much less.", "r²SCAN+rVV10": 1.49, "CCSD(T) on a cluster": 1.59, "HSE06-D3(BJ)": 1.61, "rev-vdW-DF2": 1.61, "RPBE": 1.76, "ωB97M-V on a cluster": 1.52}, {"member": "α-cristobalite SiO₂(101) with 4.9 single silanols per nm²; site 1; (*O)₃Si(OCH₃); bond to *O (a back bond)", "note": "It includes the relay's own desorption. In r²SCAN+rVV10 its surface after the step lies 0.74 eV above the lowest product found, so a better way to the gas may need up to that much less.", "r²SCAN+rVV10": 1.65, "CCSD(T) on a cluster": 1.66, "HSE06-D3(BJ)": 1.77, "rev-vdW-DF2": 1.74, "RPBE": 1.73, "ωB97M-V on a cluster": 1.66}, {"member": "β-Si₃N₄(0001) with 6.0 NH₂ and 6.0 NH per nm²; site 1; (*N)₂(*NH)Si(OCH₃); bond to *NH (a back bond)", "note": "Its own record lists a doubt. The bond may stay as a dative one, so this is an addition across it. It includes the relay's own desorption.", "r²SCAN+rVV10": 1.67, "CCSD(T) on a cluster": 1.68, "HSE06-D3(BJ)": 1.69, "rev-vdW-DF2": 1.59, "RPBE": 1.43, "ωB97M-V on a cluster": 1.65}], "agreement": {"margin": 0.03, "all methods but CCSD(T) on a cluster and RPBE and ωB97M-V on a cluster": {"on_each_member's_sign": {"agree": 3, "disagree": 0}, "on_each_pair's_order": {"agree": 1, "disagree": 0, "too_close_to_tell": 2}}, "all methods": {"on_each_member's_sign": {"agree": 3, "disagree": 0}, "on_each_pair's_order": {"agree": 0, "disagree": 1, "too_close_to_tell": 2}}, "HSE06-D3(BJ) against r²SCAN+rVV10": {"on_each_member's_sign": {"agree": 3, "disagree": 0}, "on_each_pair's_order": {"agree": 2, "disagree": 0, "too_close_to_tell": 1}, "mean_difference": 0.0867, "mean_absolute_difference_as_percent_of_the_mean_size": 5.4, "mean_absolute_difference_in_changes_between_members_as_percent_of_their_mean_size": 55.6}, "rev-vdW-DF2 against r²SCAN+rVV10": {"on_each_member's_sign": {"agree": 3, "disagree": 0}, "on_each_pair's_order": {"agree": 1, "disagree": 0, "too_close_to_tell": 2}, "mean_difference": 0.0433, "mean_absolute_difference_as_percent_of_the_mean_size": 6.0, "mean_absolute_difference_in_changes_between_members_as_percent_of_their_mean_size": 111.1}, "CCSD(T) on a cluster against r²SCAN+rVV10": {"on_each_member's_sign": {"agree": 3, "disagree": 0}, "on_each_pair's_order": {"agree": 2, "disagree": 0, "too_close_to_tell": 1}, "mean_difference": 0.04, "mean_absolute_difference_as_percent_of_the_mean_size": 2.5, "mean_absolute_difference_in_changes_between_members_as_percent_of_their_mean_size": 50.0}, "RPBE against r²SCAN+rVV10": {"on_each_member's_sign": {"agree": 3, "disagree": 0}, "on_each_pair's_order": {"agree": 0, "disagree": 1, "too_close_to_tell": 2}, "mean_difference": 0.0367, "mean_absolute_difference_as_percent_of_the_mean_size": 12.3, "mean_absolute_difference_in_changes_between_members_as_percent_of_their_mean_size": 283.3}, "ωB97M-V on a cluster against r²SCAN+rVV10": {"on_each_member's_sign": {"agree": 3, "disagree": 0}, "on_each_pair's_order": {"agree": 2, "disagree": 0, "too_close_to_tell": 1}, "mean_difference": 0.00667, "mean_absolute_difference_as_percent_of_the_mean_size": 1.2, "mean_absolute_difference_in_changes_between_members_as_percent_of_their_mean_size": 27.8}}}, {"quantity": "the saddle's energy from the gas, in eV", "methods_and_checks": ["Plane-wave PAW DFT on slabs in VASP 6.6.1, with no zero-point terms. A learned potential proposed the structures, r²SCAN+rVV10 converged them, and any other method is a single point on those. Where 17 saddles from the same search were set against experiments, mostly for small molecules on silicon and metals, r²SCAN+rVV10's energy from the gas was off by 0.38 eV on average (70% of their mean size), and too low in 16. Against seven measured activation energies of eliminations from silanes, halodisilanes and germanes in the gas, r²SCAN+rVV10 with zero-point terms was off by 0.18 eV on average (8%), and missed our mark on the changes between like reactions (0.28 eV off, or about 100% of their mean size). On those molecules ωB97M-V (7%) and CCSD(T) (5%) met our marks. The highest step of one atom's removal didn't predict the measured activation energies of eight whole etches of Si and SiO₂, and missed our mark. Three of those, all by halogens or their atoms, had a stage for which no path to a stable product was found, and the other five were off by 0.8 eV on average (about 80%). These checks, and any counts of repeated searches, are from calculations in our DFT code, another code. The quickest 26 of 28 steps that were searched afresh in both codes had the same sort of outcome, though in one a search found only a part of the path. Their r²SCAN+rVV10 barriers and other energies differed by a mean 0.018 eV (under 2%), and by at most 0.05 eV but for two reaction energies (0.13 and 0.28 eV), whose searches probably found different products. The other 2 weren't compared. RPBE has no dispersion term, so can put a state that dispersion binds, as it does a large adsorbed molecule, far too high. The methods' agreement is therefore also counted without it. A value “on a cluster” is a hybrid's on the slab, corrected to the named method on a cluster that is cut from it, and so isn't independent of that hybrid's."], "members": [{"member": "α-cristobalite SiO₂(101) with 4.9 OCH₃ per nm²; site 1; (*O)₃Si(OCH₃); bond to *O (a back bond)", "r²SCAN+rVV10": 0.09, "CCSD(T) on a cluster": 0.59, "HSE06-D3(BJ)": 0.42, "rev-vdW-DF2": 0.18, "RPBE": 1.22, "ωB97M-V on a cluster": 0.43}, {"member": "α-cristobalite SiO₂(101) with 4.9 single silanols per nm²; site 1; (*O)₃Si(OCH₃); bond to *O (a back bond)", "r²SCAN+rVV10": -0.35, "CCSD(T) on a cluster": 0.03, "HSE06-D3(BJ)": -0.1, "rev-vdW-DF2": -0.15, "RPBE": 0.68, "ωB97M-V on a cluster": -0.12}, {"member": "β-Si₃N₄(0001) with 6.0 NH₂ and 6.0 NH per nm²; site 1; (*N)₂(*NH)Si(OCH₃); bond to *NH (a back bond)", "note": "Its own record lists a doubt. The bond may stay as a dative one, so this is an addition across it.", "r²SCAN+rVV10": -0.22, "CCSD(T) on a cluster": 0.14, "HSE06-D3(BJ)": 0.01, "rev-vdW-DF2": -0.13, "RPBE": 0.74, "ωB97M-V on a cluster": 0.03}], "agreement": {"margin": 0.03, "all methods but CCSD(T) on a cluster and RPBE and ωB97M-V on a cluster": {"on_each_member's_sign": {"agree": 2, "disagree": 0, "too_close_to_tell": 1}, "on_each_pair's_order": {"agree": 2, "disagree": 0, "too_close_to_tell": 1}}, "all methods": {"on_each_member's_sign": {"agree": 1, "disagree": 2}, "on_each_pair's_order": {"agree": 2, "disagree": 0, "too_close_to_tell": 1}}, "HSE06-D3(BJ) against r²SCAN+rVV10": {"on_each_member's_sign": {"agree": 2, "disagree": 0, "too_close_to_tell": 1}, "on_each_pair's_order": {"agree": 3, "disagree": 0}, "mean_difference": 0.27, "mean_absolute_difference_as_percent_of_the_mean_size": 122.7, "mean_absolute_difference_in_changes_between_members_as_percent_of_their_mean_size": 22.7}, "rev-vdW-DF2 against r²SCAN+rVV10": {"on_each_member's_sign": {"agree": 3, "disagree": 0}, "on_each_pair's_order": {"agree": 2, "disagree": 0, "too_close_to_tell": 1}, "mean_difference": 0.127, "mean_absolute_difference_as_percent_of_the_mean_size": 57.6, "mean_absolute_difference_in_changes_between_members_as_percent_of_their_mean_size": 25.0}, "CCSD(T) on a cluster against r²SCAN+rVV10": {"on_each_member's_sign": {"agree": 1, "disagree": 1, "too_close_to_tell": 1}, "on_each_pair's_order": {"agree": 3, "disagree": 0}, "mean_difference": 0.413, "mean_absolute_difference_as_percent_of_the_mean_size": 187.9, "mean_absolute_difference_in_changes_between_members_as_percent_of_their_mean_size": 31.8}, "RPBE against r²SCAN+rVV10": {"on_each_member's_sign": {"agree": 1, "disagree": 2}, "on_each_pair's_order": {"agree": 3, "disagree": 0}, "mean_difference": 1.04, "mean_absolute_difference_as_percent_of_the_mean_size": 472.7, "mean_absolute_difference_in_changes_between_members_as_percent_of_their_mean_size": 38.6}, "ωB97M-V on a cluster against r²SCAN+rVV10": {"on_each_member's_sign": {"agree": 2, "disagree": 0, "too_close_to_tell": 1}, "on_each_pair's_order": {"agree": 3, "disagree": 0}, "mean_difference": 0.273, "mean_absolute_difference_as_percent_of_the_mean_size": 124.2, "mean_absolute_difference_in_changes_between_members_as_percent_of_their_mean_size": 25.0}}}, {"quantity": "the adsorption energy, in eV", "methods_and_checks": ["Plane-wave PAW DFT on slabs in VASP 6.6.1, with no zero-point terms. A learned potential proposed the structures, r²SCAN+rVV10 converged them, and any other method is a single point on those. Where 17 saddles from the same search were set against experiments, mostly for small molecules on silicon and metals, r²SCAN+rVV10's energy from the gas was off by 0.38 eV on average (70% of their mean size), and too low in 16. Against seven measured activation energies of eliminations from silanes, halodisilanes and germanes in the gas, r²SCAN+rVV10 with zero-point terms was off by 0.18 eV on average (8%), and missed our mark on the changes between like reactions (0.28 eV off, or about 100% of their mean size). On those molecules ωB97M-V (7%) and CCSD(T) (5%) met our marks. The highest step of one atom's removal didn't predict the measured activation energies of eight whole etches of Si and SiO₂, and missed our mark. Three of those, all by halogens or their atoms, had a stage for which no path to a stable product was found, and the other five were off by 0.8 eV on average (about 80%). These checks, and any counts of repeated searches, are from calculations in our DFT code, another code. The quickest 26 of 28 steps that were searched afresh in both codes had the same sort of outcome, though in one a search found only a part of the path. Their r²SCAN+rVV10 barriers and other energies differed by a mean 0.018 eV (under 2%), and by at most 0.05 eV but for two reaction energies (0.13 and 0.28 eV), whose searches probably found different products. The other 2 weren't compared. RPBE has no dispersion term, so can put a state that dispersion binds, as it does a large adsorbed molecule, far too high. The methods' agreement is therefore also counted without it. A value “on a cluster” is a hybrid's on the slab, corrected to the named method on a cluster that is cut from it, and so isn't independent of that hybrid's."], "members": [{"member": "α-cristobalite SiO₂(101) with 4.9 OCH₃ per nm²; site 1; (*O)₃Si(OCH₃); bond to *O (a back bond)", "r²SCAN+rVV10": -1.21, "CCSD(T) on a cluster": -1.01, "HSE06-D3(BJ)": -1.11, "rev-vdW-DF2": -1.12, "RPBE": -0.53, "ωB97M-V on a cluster": -1.05}, {"member": "α-cristobalite SiO₂(101) with 4.9 single silanols per nm²; site 1; (*O)₃Si(OCH₃); bond to *O (a back bond)", "r²SCAN+rVV10": -1.42, "CCSD(T) on a cluster": -1.26, "HSE06-D3(BJ)": -1.37, "rev-vdW-DF2": -1.33, "RPBE": -0.87, "ωB97M-V on a cluster": -1.32}, {"member": "β-Si₃N₄(0001) with 6.0 NH₂ and 6.0 NH per nm²; site 1; (*N)₂(*NH)Si(OCH₃); bond to *NH (a back bond)", "note": "Its own record lists a doubt. The bond may stay as a dative one, so this is an addition across it.", "r²SCAN+rVV10": -1.47, "CCSD(T) on a cluster": -1.29, "HSE06-D3(BJ)": -1.33, "rev-vdW-DF2": -1.33, "RPBE": -0.65, "ωB97M-V on a cluster": -1.33}], "agreement": {"margin": 0.03, "all methods but CCSD(T) on a cluster and RPBE and ωB97M-V on a cluster": {"on_each_member's_sign": {"agree": 3, "disagree": 0}, "on_each_pair's_order": {"agree": 2, "disagree": 1}}, "all methods": {"on_each_member's_sign": {"agree": 3, "disagree": 0}, "on_each_pair's_order": {"agree": 2, "disagree": 1}}, "HSE06-D3(BJ) against r²SCAN+rVV10": {"on_each_member's_sign": {"agree": 3, "disagree": 0}, "on_each_pair's_order": {"agree": 2, "disagree": 1}, "mean_difference": 0.0967, "mean_absolute_difference_as_percent_of_the_mean_size": 7.1, "mean_absolute_difference_in_changes_between_members_as_percent_of_their_mean_size": 34.6}, "rev-vdW-DF2 against r²SCAN+rVV10": {"on_each_member's_sign": {"agree": 3, "disagree": 0}, "on_each_pair's_order": {"agree": 2, "disagree": 0, "too_close_to_tell": 1}, "mean_difference": 0.107, "mean_absolute_difference_as_percent_of_the_mean_size": 7.8, "mean_absolute_difference_in_changes_between_members_as_percent_of_their_mean_size": 19.2}, "CCSD(T) on a cluster against r²SCAN+rVV10": {"on_each_member's_sign": {"agree": 3, "disagree": 0}, "on_each_pair's_order": {"agree": 2, "disagree": 0, "too_close_to_tell": 1}, "mean_difference": 0.18, "mean_absolute_difference_as_percent_of_the_mean_size": 13.2, "mean_absolute_difference_in_changes_between_members_as_percent_of_their_mean_size": 15.4}, "RPBE against r²SCAN+rVV10": {"on_each_member's_sign": {"agree": 3, "disagree": 0}, "on_each_pair's_order": {"agree": 2, "disagree": 1}, "mean_difference": 0.683, "mean_absolute_difference_as_percent_of_the_mean_size": 50.0, "mean_absolute_difference_in_changes_between_members_as_percent_of_their_mean_size": 103.8}, "ωB97M-V on a cluster against r²SCAN+rVV10": {"on_each_member's_sign": {"agree": 3, "disagree": 0}, "on_each_pair's_order": {"agree": 2, "disagree": 0, "too_close_to_tell": 1}, "mean_difference": 0.133, "mean_absolute_difference_as_percent_of_the_mean_size": 9.8, "mean_absolute_difference_in_changes_between_members_as_percent_of_their_mean_size": 23.1}}}, {"quantity": "the reaction energy, in eV", "methods_and_checks": ["Plane-wave PAW DFT on slabs in VASP 6.6.1, with no zero-point terms. A learned potential proposed the structures, r²SCAN+rVV10 converged them, and any other method is a single point on those. Where 17 saddles from the same search were set against experiments, mostly for small molecules on silicon and metals, r²SCAN+rVV10's energy from the gas was off by 0.38 eV on average (70% of their mean size), and too low in 16. Against seven measured activation energies of eliminations from silanes, halodisilanes and germanes in the gas, r²SCAN+rVV10 with zero-point terms was off by 0.18 eV on average (8%), and missed our mark on the changes between like reactions (0.28 eV off, or about 100% of their mean size). On those molecules ωB97M-V (7%) and CCSD(T) (5%) met our marks. The highest step of one atom's removal didn't predict the measured activation energies of eight whole etches of Si and SiO₂, and missed our mark. Three of those, all by halogens or their atoms, had a stage for which no path to a stable product was found, and the other five were off by 0.8 eV on average (about 80%). These checks, and any counts of repeated searches, are from calculations in our DFT code, another code. The quickest 26 of 28 steps that were searched afresh in both codes had the same sort of outcome, though in one a search found only a part of the path. Their r²SCAN+rVV10 barriers and other energies differed by a mean 0.018 eV (under 2%), and by at most 0.05 eV but for two reaction energies (0.13 and 0.28 eV), whose searches probably found different products. The other 2 weren't compared. RPBE has no dispersion term, so can put a state that dispersion binds, as it does a large adsorbed molecule, far too high. The methods' agreement is therefore also counted without it. A value “on a cluster” is a hybrid's on the slab, corrected to the named method on a cluster that is cut from it, and so isn't independent of that hybrid's."], "members": [{"member": "α-cristobalite SiO₂(101) with 4.9 OCH₃ per nm²; site 1; (*O)₃Si(OCH₃); bond to *O (a back bond)", "note": "It's to the lowest product found, which is at another bond or site than the path. The path's own is +0.28 eV in r²SCAN+rVV10. ", "r²SCAN+rVV10": -0.48, "HSE06-D3(BJ)": -0.26, "rev-vdW-DF2": -0.34, "RPBE": 0.2}, {"member": "α-cristobalite SiO₂(101) with 4.9 single silanols per nm²; site 1; (*O)₃Si(OCH₃); bond to *O (a back bond)", "note": "It's to the lowest product found, which is at another bond or site than the path. The path's own is +0.23 eV in r²SCAN+rVV10.", "r²SCAN+rVV10": -0.51, "HSE06-D3(BJ)": -0.38, "rev-vdW-DF2": -0.42, "RPBE": -0.08}, {"member": "β-Si₃N₄(0001) with 6.0 NH₂ and 6.0 NH per nm²; site 1; (*N)₂(*NH)Si(OCH₃); bond to *NH (a back bond)", "note": "Its own record lists a doubt. The bond may stay as a dative one, so this is an addition across it. It's to the lowest product found. The path's own is +0.20 eV in r²SCAN+rVV10. ", "r²SCAN+rVV10": 0.08, "HSE06-D3(BJ)": 0.28, "rev-vdW-DF2": 0.16, "RPBE": 0.61}], "agreement": {"margin": 0.03, "all methods but RPBE": {"on_each_member's_sign": {"agree": 3, "disagree": 0}, "on_each_pair's_order": {"agree": 2, "disagree": 0, "too_close_to_tell": 1}}, "all methods": {"on_each_member's_sign": {"agree": 2, "disagree": 1}, "on_each_pair's_order": {"agree": 2, "disagree": 0, "too_close_to_tell": 1}}, "HSE06-D3(BJ) against r²SCAN+rVV10": {"on_each_member's_sign": {"agree": 3, "disagree": 0}, "on_each_pair's_order": {"agree": 2, "disagree": 0, "too_close_to_tell": 1}, "mean_difference": 0.183, "mean_absolute_difference_as_percent_of_the_mean_size": 51.4, "mean_absolute_difference_in_changes_between_members_as_percent_of_their_mean_size": 15.3}, "rev-vdW-DF2 against r²SCAN+rVV10": {"on_each_member's_sign": {"agree": 3, "disagree": 0}, "on_each_pair's_order": {"agree": 2, "disagree": 0, "too_close_to_tell": 1}, "mean_difference": 0.103, "mean_absolute_difference_as_percent_of_the_mean_size": 29.0, "mean_absolute_difference_in_changes_between_members_as_percent_of_their_mean_size": 10.2}, "RPBE against r²SCAN+rVV10": {"on_each_member's_sign": {"agree": 2, "disagree": 1}, "on_each_pair's_order": {"agree": 2, "disagree": 0, "too_close_to_tell": 1}, "mean_difference": 0.547, "mean_absolute_difference_as_percent_of_the_mean_size": 153.3, "mean_absolute_difference_in_changes_between_members_as_percent_of_their_mean_size": 42.4}}}]}